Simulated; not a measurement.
{"material": "amorphous Zn₄₇In₃₉Sn₁₄ oxide", "family": "amorphous oxide semiconductors", "design": {"base": "Zn", "second": "In", "second_percent": 39, "third": "Sn", "third_percent": 14, "fourth": null, "fourth_percent": 0}, "nominal_atomic_percent": {"In": 16.7, "O": 57.17, "Sn": 6.0, "Zn": 20.13}, "method": "The learned potential PET-MAD-S 1.6 cooled 6 melts of about 98 atoms (starting temperature 2700 to 3200 K) at 62 to 210 K/ps, with its pressure corrected to DFT's, to 45% of their starting temperature, and then to 300 K in a few ps. r²SCAN+rVV10 then relaxed each glass's atoms and volume at 0 K. Springs kept the hot anions from pairing. So fast a quench leaves more disorder than a real glass has, and the composition may really crystallise or unmix. VASP then calculated the cells in r²SCAN+rVV10 at one k-point, without spin. A cell counts as relaxed if no force is over 0.15 eV/Å. A learned potential proposes how the ions follow a strain or a field, and directions in which it slides are pinned. That can leave one cell's modulus a fifth too high. The moduli are Voigt's averages, an upper bound. Neighbours are counted within 1.32 times the cation's usual distance to its three nearest anions, and their means are over the cations. The mean bond length averages each kind of bond's median. The formation energy is from the elements' crystals and molecules, whose runs had their own cutoff and k-meshes, with no correction. The electrons' responses are plain r²SCAN's. ε∞ is from our DFT code, by perturbation theory on a 3×3×3 mesh, with the cells as VASP had relaxed them. The ions' part of κ is VASP's, with Born charges from a finite field at one k-point. The spectrum is VASP's, of independent electrons on a 3×3×3 mesh, with the empty bands raised by HSE06's shift. Tauc's line is fitted where α is 30,000 to 200,000 per cm, and no gap is given where it ends well below the cells' lowest transitions. The index is at 633 nm, from our DFT code's ε∞, with that spectrum's dispersion.", "check_against_measurements": {"summary": "Against measurements on dense films and bulk glasses of oxides and oxynitrides, this method's mean error, and its root-mean-square error in a change, were: density 1% low and 5% (45 cases); Young's modulus 18% low and 21% (29 cases); index 1% high and 3% (34 cases); dielectric constant κ 3% low and 37% (76 cases); Tauc gap 13% low and 23% (31 cases, and 1 with no value). Over amorphous materials of all sorts, they were 1% high and 2% for 50 bond lengths, and 1% high and 13% for 53 coordination numbers. No formation energy or thermal conductivity was compared. Those cases had ε∞ from VASP's finite field at one k-point, so the index and κ with our DFT code's ε∞ haven't been compared with measurements.", "properties": {"density": {"bar": "met", "least_change_taken_as_resolved": "12%"}, "Young's modulus": {"bar": "missed, with an error in a change of 21% (23% among films), against a bar of 11% and 64% for predicting no change", "least_change_taken_as_resolved": "26%"}, "refractive index": {"bar": "missed, with an error in a change of 4.1% among films, against a bar of 3.5% and 19% for predicting no change", "least_change_taken_as_resolved": "7%"}, "dielectric constant κ": {"bar": "missed, with an error in a change of 37% (45% among films), against a bar of 15% and 90% for predicting no change", "least_change_taken_as_resolved": "57%"}, "mean bond length": {"bar": "missed, with an error in a change of 2.7% among films, against a bar of 2% and 22% for predicting no change", "least_change_taken_as_resolved": "4%"}, "mean coordination number": {"bar": "missed, with an error in a change of 13% (15% among films), against a bar of 10% and 69% for predicting no change", "least_change_taken_as_resolved": "17%"}}}, "density_g_per_cm3": {"mean": 6.349, "standard_error": 0.048, "cells": 6}, "youngs_modulus_gpa": {"mean": 106.758, "standard_error": 3.53, "cells": 6}, "refractive_index": {"mean": 2.188, "standard_error": 0.003, "cells": 4}, "static_dielectric_constant": {"mean": 14.508, "standard_error": 0.44, "cells": 4}, "mean_coordination": {"mean": 4.996, "standard_error": 0.048, "cells": 6}, "mean_bond_length_angstrom": {"mean": 2.075, "standard_error": 0.006, "cells": 6}, "formation_energy_ev_per_atom": {"mean": -1.685, "standard_error": 0.006, "cells": 6}, "reuss_lower_bound_on_youngs_modulus_gpa": 99.608, "neighbours": {"In": {"O": {"number": 5.551, "median_distance_angstrom": 2.16}}, "O": {"In": {"number": 1.609, "median_distance_angstrom": 2.16}, "Sn": {"number": 0.601, "median_distance_angstrom": 2.066}, "Zn": {"number": 1.53, "median_distance_angstrom": 1.988}}, "Sn": {"O": {"number": 5.639, "median_distance_angstrom": 2.066}}, "Zn": {"O": {"number": 4.345, "median_distance_angstrom": 1.988}}}, "notes_on_the_results": {"remarks": ["2 of the 6 melts showed Bragg peaks at first, and ended amorphous only when cooled again, faster.", "HSE06's highest filled and lowest empty levels at Γ, which may be a defect's, lie 2.10, 2.13, 1.90, 2.18 eV apart in the cells. It puts the six levels on each side of the gap 1.18 eV further apart, on average, than r²SCAN does.", "No Tauc gap is given, since the fitted line ends below the cells' lowest transitions.", "The cells' own indices are 2.189, 2.191, 2.193, 2.178, and those cells' mean density is 6.294 g/cm³."]}, "run_times": ["r²SCAN response to a field in our DFT code, 4 runs (96 to 103 atoms): 29 to 31 s each on one H100."]}